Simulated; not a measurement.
{"formula": "Pb2SeBr2", "space_group": "R-3m", "property": "relaxed structure and formation energy", "method": {"name": "r²SCAN+rVV10", "program": "dft", "known_error": "On layered crystals in our tests, it missed measured formation enthalpies by 0.08 eV per atom and volumes by 1.9% on average. Its competing phases and elements may have used any of our builds. Put on one zero, their energies agreed within 0.13 meV per atom in nine of ten, but about one magnetic run in fifty ended in another state."}, "notes": ["A learned potential took the relaxation's first steps, and DFT finished it. No distortion of lower symmetry was looked for, except any that an order of spins or orbitals brings, so the crystal may be unstable against one.", "The values with spin–orbit coupling rest on a further run, with no atom moved. All the others leave it out. In our tests on four compounds of Pb, formation energies lay 0.12 eV per atom below measured enthalpies on average without the coupling, and 0.03 below with it.", "The hull is built from a list of measured and predicted phases of these elements, in the same method. Most of those were relaxed by a learned potential and then loosely by DFT, which in a few left the potential's cell as it was.", "Without spin–orbit coupling, which lowers free atoms of Tl, Pb, Bi and Po, the cohesive energy is too high.", "The formation energy is relative to fcc Pb, trigonal Se and solid Br₂.", "Our list of phases has no other structure of this formula, so none was compared.", "Without spin–orbit coupling, the gap in r²SCAN+rVV10 of a compound of Pb, Bi or Po can be far wider than the real one, as it is in PbTe and Bi₂Te₃.", "With spin–orbit coupling a gap in r²SCAN+rVV10 is usually too narrow, so it needn't be nearer the real one than the gap without."], "structure": {"cell": {"a": 4.362, "c": 29.621}, "sites": [["Pb", "6c", 0, 0, 0.3934], ["Se", "3a", 0, 0, 0], ["Br", "6c", 0, 0, 0.2161]], "relaxed_in": "r²SCAN+rVV10", "before_relaxation": {"source": "a calculated one from the Alexandria database", "space_group": "R-3m", "cell": {"a": 4.424, "c": 31.158}, "sites": [["Pb", "6c", 0, 0, 0.3909], ["Se", "3a", 0, 0, 0], ["Br", "6c", 0, 0, 0.2212]]}}, "values": {"formation_energy_eV_per_atom": -0.867, "energy_above_hull_meV_per_atom": 34, "cohesive_energy_eV_per_atom": 3.24, "band_gap_eV": 1.7, "gap_is_direct": true, "least_direct_gap_eV": 1.7, "density_g_per_cm3": 6.67, "volume_Å3_per_atom": 32.55, "magnetic_order": "none", "formation_energy_with_spin_orbit_eV_per_atom": -0.767, "band_gap_with_spin_orbit_eV": 1.18, "least_direct_gap_with_spin_orbit_eV": 1.18, "dimensions_of_bonding": 2, "is_polar": false, "nearest_neighbours_Å": {"Pb–Br": 3.03, "Pb–Se": 3.08}, "neighbours": {"Pb": "3 Br at 3.03 Å and 3 Se at 3.08 Å [PbBr₃Se₃ octahedron]", "Se": "6 Pb at 3.08 Å", "Br": "3 Pb at 3.03 Å"}, "lowest_mixture_of_other_formulas": [{"formula": "PbBr2", "space_group": "Pnma", "share_of_atoms": 0.6, "formation_energy_eV_per_atom": -1.055, "structure_is_from": "the Materials Project"}, {"formula": "PbSe", "space_group": "Fm-3m", "share_of_atoms": 0.4, "formation_energy_eV_per_atom": -0.669, "structure_is_from": "the Materials Project"}], "energy_above_that_mixture_meV_per_atom": 34}, "notes_on_the_results": {"notes": ["Through its 3 Se and 3 Br, Pb shares edges with 9 Pb, and corners with 3 Pb (Pb–Se–Pb 180°).", "The strongest bonds, judged by their lengths, form layers, and the shortest contact between those is Br–Br at 3.86 Å.", "No moments survive from a start with parallel spins.", "The band gap is direct, at Γ."]}, "run_times": {"relaxation_and_ground_state": ["The learned potential PET-MAD, first guess at the structure, which DFT may not use (5 atoms): 10 s on 4 vCPUs (Intel Xeon).", "r²SCAN+rVV10 single point, 2 runs (5 atoms): 4 s (50 k-points, spin-polarised) and 4 s (49 k-points) on 4 vCPUs (AMD EPYC).", "r²SCAN+rVV10 relaxation (5 atoms, 50 k-points, 7 steps): 6 s on 4 vCPUs (AMD EPYC).", "r²SCAN+rVV10 relaxation (5 atoms, 338 k-points, 4 steps): 8 s on 16 vCPUs (AMD EPYC).", "r²SCAN+rVV10 single point with band energies, 2 runs (5 atoms, 64 k-points): 4 s (bands at 7 k-points) and 6 s (bands at 48 k-points) on 4 vCPUs (AMD EPYC).", "r²SCAN+rVV10+SOC single point with band energies (5 atoms, 49 k-points, bands at 7 k-points): 6 s on 4 vCPUs (AMD EPYC).", "r²SCAN+rVV10+SOC single point with band energies (5 atoms, 49 k-points, with a search for the band edges over many further k-points): 6 s on 16 vCPUs (AMD EPYC).", "Together these used 6.4 vCPU-minutes."]}}